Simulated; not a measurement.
{"material": "amorphous Al₅₁Ca₄₉ oxide", "nominal_atomic_percent": {"Al": 22.62, "Ca": 21.73, "O": 55.65}, "how_its_cells_were_made": "The learned potential PET-MAD-S 1.6 cooled 6 melts of about 97 atoms (starting temperature 3200 to 3800 K) at 71 to 83 K/ps, with its pressure corrected to DFT's, to 45% of their starting temperature, and then to 300 K in a few ps. VASP, in r²SCAN+rVV10 without spin, then relaxed each glass's atoms and volume at 0 K. Springs kept the hot anions from pairing. So fast a quench leaves more disorder than a real glass has, and the composition may really crystallise or unmix.", "cell": "Number 1 of 6. One cell's values scatter about the glass's.", "atoms_in_the_cell": {"Al": 22, "Ca": 21, "O": 54}, "structure": {"method": "A learned potential's quench, last relaxed in r²SCAN+rVV10 by our DFT code.", "cubic_cell_side_angstrom": 10.907, "positions_angstrom": {"Al": [[8.16, 8.78, 5.34], [8.9, 1.42, 2.31], [9.17, 3.87, 0.7], [4.38, 1.29, 4.51], [10.89, 5.72, 2.35], [3.13, 5.72, 6.19], [1.13, 3.46, 0.65], [2.53, 7.01, 3.21], [6.91, 0.67, 0.01], [3.28, 9.79, 3.52], [10.27, 9.83, 7.12], [4.82, 6.24, 1.34], [6.76, 8.31, 0.41], [1.01, 0.58, 1.62], [6.45, 4.94, 5.91], [10.71, 2.0, 7.01], [9.56, 6.97, 10.68], [0.53, 9.28, 9.93], [5.13, 9.84, 5.95], [6.23, 3.72, 0.05], [2.59, 2.77, 6.37], [8.78, 6.2, 7.5]], "Ca": [[3.26, 2.89, 9.33], [6.57, 3.37, 3.09], [9.72, 0.97, 9.79], [10.33, 9.07, 2.0], [0.67, 0.34, 4.76], [4.17, 1.2, 1.31], [7.87, 1.23, 5.59], [6.67, 10.0, 2.93], [10.86, 4.32, 8.69], [2.41, 8.6, 6.98], [4.24, 9.35, 9.88], [9.26, 4.03, 4.92], [5.17, 7.07, 4.23], [5.23, 6.13, 8.72], [5.16, 0.94, 8.1], [2.11, 6.63, 9.96], [7.5, 9.32, 8.34], [0.03, 6.87, 5.29], [2.74, 3.72, 3.4], [7.41, 3.3, 8.3], [8.02, 6.56, 2.68]], "O": [[6.37, 8.91, 5.08], [9.49, 2.52, 8.12], [7.9, 3.86, 10.44], [7.13, 3.32, 5.82], [2.43, 4.29, 5.52], [6.06, 7.51, 1.86], [1.83, 10.45, 2.81], [1.78, 4.37, 10.23], [9.99, 9.55, 8.86], [7.19, 5.44, 7.47], [0.31, 0.36, 7.19], [10.02, 5.27, 6.68], [4.01, 2.62, 7.31], [2.82, 6.39, 7.78], [2.67, 1.58, 5.02], [4.88, 5.72, 6.1], [4.61, 2.61, 3.41], [8.5, 0.66, 0.77], [6.21, 10.02, 0.61], [5.33, 3.91, 9.49], [7.23, 0.69, 9.17], [10.14, 2.05, 5.36], [7.63, 1.04, 3.44], [10.48, 0.72, 2.65], [4.12, 6.81, 10.76], [8.49, 8.02, 0.71], [5.08, 9.57, 7.67], [8.57, 7.68, 6.62], [9.42, 6.26, 9.13], [8.79, 3.21, 2.28], [0.37, 8.92, 6.02], [1.01, 4.37, 2.12], [1.26, 2.86, 7.52], [3.68, 5.76, 2.67], [6.9, 5.53, 4.3], [5.53, 0.65, 5.72], [2.49, 6.9, 5.0], [2.0, 2.01, 1.23], [9.7, 5.6, 0.97], [10.49, 2.96, 10.91], [8.7, 8.65, 3.67], [3.62, 8.29, 2.82], [8.66, 10.18, 6.35], [2.07, 8.91, 9.21], [4.57, 0.01, 3.23], [3.53, 9.6, 5.27], [4.06, 0.72, 10.01], [0.46, 10.58, 0.22], [5.93, 4.85, 1.34], [0.18, 7.81, 10.86], [6.13, 2.09, 0.75], [0.88, 7.19, 2.66], [9.85, 5.73, 3.71], [6.42, 7.93, 9.67]]}}, "density": {"method": "The volume that VASP's r²SCAN+rVV10 gave after the learned potential's quench.", "known_error": "It was 4% from the measured density (root mean square) in 45 oxide glasses and dense films.", "g_per_cm3": 2.94}, "thermal_conductivity": {"method": "Calculated by the harmonic theory of Allen and Feldman, in r²SCAN+rVV10 without spin, by our plane-wave PAW DFT code. That relaxed the cell's atoms again at its volume, to 0.003 eV/Å, and found its force constants by perturbation theory, at 500 eV and Γ. They were interpolated to 4×4×4 wavevectors, with the long-ranged forces of the Born charges. A mode's diffusivity sums its couplings to the others by the heat flux, and we gave that sum's delta function a Gaussian's standard deviation of 1.2 meV, which is four spacings of the lower half of the modes. The modes have Bose–Einstein statistics, and the structure is frozen at every temperature. Anharmonicity, the long free paths of sound waves, any electrons' heat and a film's interfaces are left out.", "known_error": "It usually reads low, and it failed its check on films. For about 55 bulk oxide glasses at room temperature, it gave a median 0.8 of the measured value, and 0.65 to 1.1 for eight in ten. About a quarter of those were measured as diffusivities, which we multiplied by our own heat capacities. For 19 oxide and nitride films the median was 0.8 too, but that range was 0.5 to 1.6, and it predicted the changes between one laboratory's films no better than assuming none. In–Zn and In–Ga–Zn oxides read 0.45 to 0.75, and no oxide of Hf or Zr could be checked. Other temperatures are nearly unchecked, and the cold values can be much lower still, as Si₃N₄'s was at 100 K.", "at_300_k_w_per_m_k": 1.08, "along_x_y_and_z_at_300_k_w_per_m_k": [1.06, 1.15, 1.04], "by_temperature_w_per_m_k": {"100 K": 0.545, "150 K": 0.768, "200 K": 0.914, "250 K": 1.01, "300 K": 1.08, "400 K": 1.16, "500 K": 1.21, "600 K": 1.24}}, "dielectric_response": {"method": "Perturbation theory in r²SCAN+rVV10 by our DFT code, on a shifted 2×2×2 mesh, with the ions' part from the harmonic modes at Γ. One soft mode can dominate that part in a cell.", "known_error": "These weren't themselves checked against measurements. In 356 oxide cells both constants were a median 2% above those of a method in VASP, whose static constant erred by about 25% against measured oxides. That one was 1.6 to 1.8 times too high for five of nine films with much La or Zr, and only 0.4 to 0.6 of the four highest measured constants, those of Nb₂O₅, SrTa₂O₆, LaLuO₃ and a bismuth borate.", "electronic_dielectric_constant": 2.91, "static_dielectric_constant": 9.68, "mean_born_charges_e": {"Al": 2.5, "Ca": 2.31, "O": -1.92}}, "run_times": ["r²SCAN+rVV10 relaxation, perturbation theory with a field and Allen–Feldman sums in our DFT code (97 atoms): 379 s on 16 vCPUs (AMD EPYC)."]}